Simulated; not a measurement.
{"material": "amorphous SiO₂/largely crystalline HfO₂ with an oxide layer of 75% Tm and 25% Po", "family": "dipole layers between amorphous silica and largely crystalline hafnia", "design": {"dopant": "Po", "codopant": "Tm", "share": 75}, "added_cations_1e14_per_cm2": {"Po": 1.81, "Tm": 5.44}, "method": "Learned potentials made this structure. NEP89 quenched the two films, and PET-MAD relaxed them, and then, with every mass set to 25 u, melted the middle of the stack at 5000 K, held it at 3200 K for 4.5 ps, cooled it to 1400 K in 9 ps and then to 100 K, and relaxed it. r²SCAN in our DFT code at 500 eV (PAW, Γ point, dipole correction) then relaxed it for up to 12 steps, towards 0.12 eV/Å. Atoms tagged 0 stayed where the potentials put them, and those tagged 2 moved as one body. The undoped stacks' and crystalline oxides' values were calculated beforehand in our DFT code, with the same PAW files. A threshold shift is the vacuum step of a blank, which is the same stack with a layer of HfO₂, less this stack's. The learned potential is poor for open 4f shells, so it melted Lu in place of Tm, and only the DFT relaxation tells the two apart. There Tm is trivalent, with its 4f electrons held in the core, so their levels are left out of the gap.", "check_against_measurements": "This method missed its check: for six elements, differences between mean shifts were 0.32 V off, where 0.25 was allowed and predicting no change gives 0.44. That supports a large change's direction, and not its size. The other quantities are unchecked. No measured shift was compared for Po. No measured shift was compared for Tm.", "limits": "There is no silicon channel, gate metal or fixed charge, and the layer was put at the interface by hand. The potentials have no explicit long-range electrostatics. PET-MAD's energies favour large dipoles more than r²SCAN's do, so it probably exaggerates differences between layers. The slab's free faces can set its gap. The melt's height is fixed by an assumed volume for each oxide, which the added thickness mostly repeats.", "note": "This is one small glass. Its step scatters from glass to glass by 0.6 to 1.2 V, depending on the layer, so only the mean of many is a prediction. A state's shares are as our DFT code divides it among the atoms, and another division would give other shares.", "caution": "Some of these results are doubtful; see the notes after them.", "zero_of_the_shifts": "The blank only adds HfO₂ to HfO₂, which should shift nothing, yet its vacuum step lies 0.26 ± 0.05 V from that of the stack with no layer, for an unknown cause. So the zero of these shifts is unsure by about that much, and those from the blank were mostly more negative than the measured ones.", "threshold_shift_of_all_cells_V": {"mean": -0.529, "standard_error": 0.073, "cells": 125, "mean_from_the_stack_with_no_layer": -0.262}, "r2SCAN": {"vacuum_step_hafnia_less_silica_eV": -1.438, "slab_gap_eV": 3.732, "highest_filled_state_shares": {"Si": 0.0, "O": 0.94, "Hf": 0.04, "Tm": 0.0, "Po": 0.01}, "lowest_empty_state_shares": {"Si": 0.02, "O": 0.47, "Hf": 0.1, "Tm": 0.03, "Po": 0.38}, "threshold_shift_V": -0.035, "largest_force_left_eV_per_angstrom": 0.112, "dopants": {"Po": {"effective_coordination_number": 3.63, "oxygen_bond_angstrom": 2.066, "share_of_its_oxygens_on_Si": 0.5, "share_of_its_oxygens_on_Hf": 0.5}, "Tm": {"effective_coordination_number": 5.37, "oxygen_bond_angstrom": 2.2, "share_of_its_oxygens_on_Si": 0.39, "share_of_its_oxygens_on_Hf": 0.68}}, "Si_O_Si_bridges": 42, "oxygens_on_one_Si": 12, "O_O_bonds": 0}, "structure_from_the_learned_potentials": {"cell_angstrom": [10.5, 10.5, 29.0], "elements": "Si Si O O O O O Si O O Si O O O Si O O O Si O O Si Si O O O O Si O O O O Si O Si O Si O Si O O O O O Si O Si Si Si O O Si Si O O O O O O Si O O O O O Si O Si Si O Si O O O O Hf O Hf Hf Hf O O O O O O Hf Hf Hf O O O Hf Hf Hf O O O O O Hf O O O O Hf Hf O O Hf O Hf O O O Hf Hf O O O Hf Hf O O Hf O Hf Hf O Hf O Hf O O O O O O O O O O O O Tm O O O O O Po O O O O Tm Tm O Tm O Tm O Po Tm O", "tags": "000111010100000011001001000110110001111011011111100000000101101100010110222122122112112112122112112122221111222212121212121111222122111111112222111111111111111111111", "positions_angstrom": [[7.484, 8.54, 6.174], [7.099, 0.85, 6.163], [1.597, 6.34, 5.832], [5.747, 9.547, 11.929], [2.438, 6.268, 12.696], [4.256, 2.03, 13.272], [4.735, 9.194, 8.841], [5.46, 7.959, 12.29], [6.748, 2.186, 5.296], [8.357, 10.121, 11.482], [2.865, 2.581, 6.299], [6.34, 3.605, 7.407], [8.898, 7.745, 6.221], [1.711, 3.65, 5.862], [1.023, 4.974, 6.474], [5.766, 0.5, 7.063], [4.024, 4.485, 17.823], [1.038, 5.767, 15.179], [5.43, 6.338, 5.938], [4.28, 2.982, 5.659], [6.752, 1.481, 12.254], [6.027, 9.98, 8.313], [9.657, 0.68, 7.993], [9.769, 2.652, 11.442], [5.428, 6.012, 7.553], [2.886, 7.628, 7.789], [1.308, 4.886, 8.076], [5.737, 2.568, 13.058], [1.716, 6.425, 10.23], [9.919, 5.189, 6.282], [6.568, 0.237, 9.686], [9.225, 0.894, 17.673], [6.574, 5.019, 8.19], [10.076, 2.051, 8.787], [5.82, 3.424, 5.866], [1.621, 3.105, 10.079], [6.81, 0.1, 11.307], [6.743, 0.609, 18.185], [3.054, 6.366, 11.183], [6.456, 7.503, 5.508], [2.749, 0.898, 10.304], [10.107, 4.724, 9.899], [7.07, 8.876, 7.722], [2.351, 10.011, 12.7], [5.088, 4.102, 10.627], [6.293, 4.759, 9.745], [10.141, 4.906, 15.096], [2.081, 10.171, 11.12], [9.555, 9.457, 10.561], [3.097, 2.569, 7.899], [2.08, 8.963, 5.703], [1.762, 10.338, 6.533], [2.645, 7.499, 6.184], [8.332, 1.097, 7.183], [2.472, 10.2, 7.977], [7.482, 9.965, 5.363], [10.321, 6.966, 8.232], [2.457, 8.895, 10.172], [4.007, 6.961, 5.495], [0.612, 5.833, 9.193], [3.786, 5.02, 10.725], [2.395, 1.121, 5.778], [9.439, 9.962, 9.033], [4.441, 2.749, 10.025], [0.201, 0.15, 6.863], [9.241, 6.435, 7.111], [7.943, 5.784, 7.803], [10.477, 3.082, 10.065], [3.154, 8.936, 8.711], [0.402, 10.204, 11.205], [2.939, 2.332, 9.531], [5.884, 4.93, 5.21], [5.554, 4.18, 21.773], [5.556, 7.681, 21.767], [8.082, 0.687, 21.968], [2.584, 9.384, 17.998], [8.079, 7.685, 21.964], [4.298, 0.681, 23.351], [0.205, 0.774, 19.602], [9.547, 4.183, 23.362], [2.828, 7.678, 21.958], [3.862, 0.242, 18.667], [1.444, 5.957, 20.142], [0.307, 0.694, 21.769], [1.418, 7.512, 17.813], [9.289, 9.657, 19.81], [4.299, 4.179, 23.356], [0.029, 1.225, 16.036], [7.887, 9.456, 18.461], [5.588, 2.433, 23.73], [9.937, 8.05, 13.873], [0.303, 4.181, 21.78], [9.548, 7.684, 23.351], [8.111, 6.06, 17.803], [10.455, 4.245, 19.6], [3.148, 2.427, 23.785], [1.47, 9.541, 19.928], [8.876, 4.086, 18.085], [0.339, 9.436, 23.714], [1.332, 0.863, 17.808], [1.716, 9.432, 22.246], [0.306, 7.68, 21.769], [2.832, 0.684, 21.96], [3.149, 9.429, 23.772], [4.222, 2.536, 19.826], [7.979, 2.359, 18.471], [5.36, 4.16, 19.56], [6.71, 5.798, 19.931], [8.398, 5.939, 23.784], [9.551, 0.685, 23.354], [5.558, 0.691, 21.771], [1.712, 2.431, 22.259], [6.231, 3.236, 17.87], [5.587, 9.432, 23.718], [6.786, 7.754, 18.186], [6.964, 5.933, 22.256], [5.379, 3.998, 16.129], [8.079, 4.184, 21.976], [2.972, 9.437, 16.103], [3.149, 5.934, 23.782], [5.47, 7.454, 19.673], [6.966, 9.436, 22.254], [9.409, 5.994, 19.507], [1.707, 1.285, 14.826], [5.403, 0.84, 19.695], [6.772, 2.459, 20.164], [4.296, 7.678, 23.346], [1.711, 5.928, 22.258], [8.4, 9.434, 23.782], [2.677, 5.943, 18.57], [0.338, 5.936, 23.73], [6.964, 2.435, 22.261], [1.469, 2.362, 20.094], [4.711, 7.901, 13.756], [4.166, 5.812, 19.969], [1.41, 4.28, 18.194], [9.25, 5.874, 16.105], [0.205, 9.777, 15.774], [6.421, 9.409, 20.093], [6.567, 5.45, 16.676], [8.4, 2.434, 23.79], [5.587, 5.932, 23.723], [0.34, 2.431, 23.733], [2.828, 4.18, 21.973], [0.288, 9.967, 13.568], [4.008, 2.196, 16.268], [3.848, 7.846, 18.533], [5.78, 3.855, 12.063], [4.177, 5.13, 14.948], [9.518, 1.042, 14.236], [3.62, 0.694, 14.861], [9.594, 7.899, 10.86], [6.507, 3.034, 14.432], [9.173, 8.006, 17.658], [4.319, 7.407, 11.232], [2.798, 2.492, 18.233], [0.037, 7.778, 19.596], [9.41, 4.948, 13.602], [8.891, 6.846, 12.53], [10.102, 3.304, 15.424], [0.018, 7.682, 15.993], [9.45, 2.396, 19.888], [3.148, 6.772, 14.528], [8.872, 2.796, 13.317], [6.856, 7.184, 12.343]]}, "structure_after_r2SCAN": {"cell_angstrom": [10.5, 10.5, 29.0], "elements": "Si Si O O O O O Si O O Si O O O Si O O O Si O O Si Si O O O O Si O O O O Si O Si O Si O Si O O O O O Si O Si Si Si O O Si Si O O O O O O Si O O O O O Si O Si Si O Si O O O O Hf O Hf Hf Hf O O O O O O Hf Hf Hf O O O Hf Hf Hf O O O O O Hf O O O O Hf Hf O O Hf O Hf O O O Hf Hf O O O Hf Hf O O Hf O Hf Hf O Hf O Hf O O O O O O O O O O O O Tm O O O O O Po O O O O Tm Tm O Tm O Tm O Po Tm O", "tags": "000111010100000011001001000110110001111011011111100000000101101100010110222122122112112112122112112122221111222212121212121111222122111111112222111111111111111111111", "positions_angstrom": [[7.484, 8.54, 6.174], [7.099, 0.85, 6.163], [1.597, 6.34, 5.832], [5.804, 9.423, 11.888], [2.345, 6.457, 12.621], [4.24, 1.849, 12.979], [4.735, 9.194, 8.841], [5.493, 7.826, 12.17], [6.748, 2.186, 5.296], [8.412, 9.936, 11.433], [2.865, 2.581, 6.299], [6.34, 3.605, 7.407], [8.898, 7.745, 6.221], [1.711, 3.65, 5.862], [1.023, 4.974, 6.474], [5.766, 0.5, 7.063], [3.836, 4.313, 17.428], [0.981, 5.593, 14.972], [5.43, 6.338, 5.938], [4.28, 2.982, 5.659], [6.819, 1.335, 12.17], [6.027, 9.98, 8.313], [9.657, 0.68, 7.993], [9.744, 2.568, 11.371], [5.428, 6.012, 7.553], [2.886, 7.628, 7.789], [1.308, 4.886, 8.076], [5.722, 2.382, 12.898], [1.769, 6.382, 10.158], [9.919, 5.189, 6.282], [6.615, 0.199, 9.669], [9.087, 0.68, 17.352], [6.574, 5.019, 8.19], [10.076, 2.051, 8.787], [5.82, 3.424, 5.866], [1.624, 3.098, 10.079], [6.87, -0.043, 11.261], [6.573, 0.432, 17.77], [3.052, 6.357, 11.154], [6.456, 7.503, 5.508], [2.769, 0.891, 10.285], [10.112, 4.73, 9.927], [7.07, 8.876, 7.722], [2.255, 9.944, 12.629], [5.106, 4.082, 10.638], [6.268, 4.793, 9.742], [10.101, 4.722, 14.85], [2.062, 10.162, 11.049], [9.585, 9.36, 10.419], [3.097, 2.569, 7.899], [2.08, 8.963, 5.703], [1.762, 10.338, 6.533], [2.645, 7.499, 6.184], [8.332, 1.097, 7.183], [2.472, 10.2, 7.977], [7.482, 9.965, 5.363], [10.321, 6.966, 8.232], [2.453, 8.867, 10.154], [4.007, 6.961, 5.495], [0.608, 5.833, 9.182], [3.803, 4.957, 10.937], [2.395, 1.121, 5.778], [9.377, 9.912, 8.938], [4.444, 2.766, 9.984], [0.201, 0.15, 6.863], [9.241, 6.435, 7.111], [7.943, 5.784, 7.803], [10.484, 3.07, 10.052], [3.154, 8.936, 8.711], [0.395, 10.187, 11.016], [2.942, 2.332, 9.521], [5.884, 4.93, 5.21], [5.362, 3.989, 21.356], [5.364, 7.49, 21.35], [7.89, 0.496, 21.551], [2.402, 9.203, 17.602], [7.887, 7.494, 21.548], [4.106, 0.49, 22.934], [0.018, 0.581, 19.219], [9.355, 3.992, 22.946], [2.636, 7.486, 21.541], [3.698, 0.018, 18.288], [1.252, 5.768, 19.736], [0.115, 0.502, 21.352], [1.252, 7.344, 17.448], [9.094, 9.461, 19.44], [4.107, 3.988, 22.939], [-0.094, 1.045, 15.744], [7.711, 9.28, 18.073], [5.395, 2.242, 23.314], [9.773, 7.834, 13.596], [0.111, 3.99, 21.363], [9.356, 7.493, 22.934], [7.918, 5.875, 17.439], [10.267, 4.053, 19.201], [2.956, 2.236, 23.368], [1.284, 9.348, 19.524], [8.698, 3.892, 17.711], [0.147, 9.244, 23.297], [1.196, 0.66, 17.446], [1.524, 9.24, 21.829], [0.113, 7.488, 21.352], [2.64, 0.493, 21.543], [2.957, 9.238, 23.355], [4.053, 2.349, 19.412], [7.812, 2.171, 18.097], [5.176, 3.986, 19.171], [6.529, 5.615, 19.501], [8.206, 5.748, 23.367], [9.359, 0.494, 22.937], [5.366, 0.5, 21.354], [1.52, 2.24, 21.842], [6.073, 3.066, 17.516], [5.395, 9.241, 23.301], [6.601, 7.586, 17.777], [6.772, 5.742, 21.839], [5.215, 3.797, 15.798], [7.887, 3.993, 21.56], [2.882, 9.233, 15.711], [2.957, 5.743, 23.365], [5.286, 7.278, 19.252], [6.774, 9.244, 21.838], [9.218, 5.799, 19.132], [1.57, 1.214, 14.563], [5.23, 0.656, 19.282], [6.596, 2.268, 19.765], [4.104, 7.487, 22.929], [1.519, 5.737, 21.842], [8.208, 9.243, 23.366], [2.49, 5.76, 18.184], [0.146, 5.744, 23.313], [6.771, 2.244, 21.844], [1.281, 2.172, 19.686], [4.798, 7.719, 13.658], [3.978, 5.636, 19.571], [1.223, 4.092, 17.801], [9.126, 5.662, 15.797], [0.139, 9.581, 15.454], [6.245, 9.226, 19.681], [6.378, 5.287, 16.317], [8.208, 2.242, 23.373], [5.395, 5.741, 23.306], [0.147, 2.24, 23.316], [2.636, 3.989, 21.556], [0.04, 9.773, 13.298], [3.864, 2.007, 15.944], [3.673, 7.653, 18.112], [5.918, 3.713, 11.982], [4.119, 4.9, 14.483], [9.314, 0.834, 14.032], [3.434, 0.525, 14.529], [9.702, 7.806, 10.672], [6.447, 2.794, 14.306], [8.999, 7.824, 17.302], [4.318, 7.386, 11.106], [2.625, 2.325, 17.84], [-0.16, 7.59, 19.198], [9.391, 4.764, 13.355], [8.886, 6.581, 12.2], [10.003, 3.116, 15.161], [-0.131, 7.481, 15.673], [9.262, 2.203, 19.517], [3.216, 6.644, 14.419], [8.726, 2.654, 13.183], [6.854, 7.003, 12.073]]}, "notes_on_the_results": {"known_limit": "Where our DFT code holds a lanthanide's 4f shell in the core, it uses pslibrary's PAW files with an added f projector. That projector was set by agreement with VASP, so a repeat in VASP isn't wholly independent. "}, "run_times": ["melt and quench of 2 cells with the learned potential PET-MAD, 64 runs (165 atoms): 2,279 to 7,648 s each on 4 vCPUs (AMD EPYC, Intel Xeon).", "r²SCAN relaxation in our DFT code, 127 runs (165 atoms): 363 to 1,879 s each on 16 vCPUs (AMD EPYC, Intel Xeon).", "HSE06 single point in our DFT code, 4 runs (165 atoms): 775 to 1,304 s each on 16 vCPUs (AMD EPYC, Intel Xeon)."]}